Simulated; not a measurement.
{"formula": "Nb2Rh3Ir3", "space_group": "Pmmm", "property": "orbital make-up of the electronic states", "method": {"name": "r²SCAN, with Löwdin's projections of the states", "program": "our DFT code", "known_error": "In our tests on 61 crystals, our DFT code and VASP agreed within 0.05 eV on a centre and 1 point on a share nine times in ten, but another choice of orbitals often changes a share by 10 to 60% of itself, and typically moves a centre by 0.1 eV, or by 0.3 for an early metal's d and 0.7 for a metal's p."}, "notes": ["Our DFT code projects the states on free atoms' orbitals, made orthogonal by Löwdin's method, and our own script averages over energy, so counts and shares are approximate.", "A shell's centre is the mean energy of the middle 80% of its filled states, over all its element's atoms, and its marks are the means around their 10% and 90% points. Its count includes its share of the bonds, so a formally empty shell has one too.", "Energies are from the Fermi level, and states are counted down to −12 eV, or −17 for Nb 4d. A shell may have gaps between its marks, so its centre is a mean and needn't be a level. Weight in a distant band can pull a mark far out, and the centre too.", "Densities of states are of both spins, and are converged to about 5%, except beside narrow peaks and in dips. Those at the Fermi level are averaged over about 0.1 eV, so beside a steep edge they take in its tail.", "The rest of the states lies in shells that aren't named, such as most elements' outer s, or in no orbital, as between the atoms. Most metals' empty p shells aren't projected on, so their neighbours' counts and shares take in part of that weight.", "These states are calculated without spin–orbit coupling, which would split Ir 5d."], "values": {"filled_shells": {"Nb 4d": {"electrons_per_atom": 4.1, "centre_eV": -3.55, "lower_mark_eV": -6.1, "upper_mark_eV": -1.0}, "Rh 4d": {"electrons_per_atom": 8.2, "centre_eV": -3.2, "lower_mark_eV": -5.6, "upper_mark_eV": -1.1}, "Ir 5d": {"electrons_per_atom": 7.8, "centre_eV": -3.48, "lower_mark_eV": -5.8, "upper_mark_eV": -1.1}}, "states_at_the_fermi_level_per_eV_per_atom": 0.39, "mean_states_per_eV_per_atom_in_ranges_from_the_fermi_level": {"−1.5 to 0 eV": 0.86, "−0.3 to 0 eV": 0.45, "0 to 0.3 eV": 0.41, "0 to 1.5 eV": 0.73}, "shares_at_the_fermi_level_percent": {"Ir 5d": 38, "Rh 4d": 37, "Nb 4d": 13, "the rest": 11}, "states_at_the_fermi_level_per_eV_per_atom_of_its_element": {"Nb 4d": 0.2, "Rh 4d": 0.39, "Ir 5d": 0.4}}, "structure": {"cell": {"a": 3.882, "b": 3.898, "c": 7.739}, "sites": [["Nb", "2q", 0, 0, 0.2493], ["Rh", "1e", 0, 0.5, 0], ["Rh", "2t", 0.5, 0.5, 0.2499], ["Ir", "1b", 0.5, 0, 0], ["Ir", "1d", 0.5, 0, 0.5], ["Ir", "1g", 0, 0.5, 0.5]], "relaxed_in": "r²SCAN", "starting_structure": "a calculated one from the Open Quantum Materials Database"}, "ground_state": {"method": "r²SCAN", "program": "our DFT code", "energy_above_hull_meV_per_atom": 3, "magnetic_order": "none"}, "notes_on_the_results": {"notes": ["Within 1.5 eV of the Fermi level the density of states, per eV and atom and averaged over about 0.1 eV, is highest (1.45) at +1.45 eV. Within 1.5 eV of the Fermi level it is lowest (0.39) at the Fermi level."]}, "run_times": {"this_property": ["Our DFT code, r²SCAN single point with density of states (8 atoms, 405 k-points, 2,601-point k-mesh for the density of states): 33 s on 16 vCPUs (Intel Xeon)."]}}